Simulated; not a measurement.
{"formula": "Cs3KMg2I8", "space_group": "P-3m1", "property": "Bader charges", "method": {"name": "r²SCAN+rVV10, with Bader's analysis of the density", "program": "our DFT code", "known_error": "In our tests on over 100 crystals, our DFT code's and VASP's mean charges of an element differed by 0.01 e in the median, and by about 0.3 e at most, in perchlorates, where our DFT code's match a calculation with all the electrons."}, "notes": ["A Bader charge is not an oxidation state: in a salt it's usually smaller, and in an alloy it also counts how the atoms share the space.", "Our own script averages the atoms' charges, and gives any maximum of the density on a bond between two like atoms of a non-metal or metalloid to those atoms.", "The values leave out spin–orbit coupling.", "The remaining notes are on the crystal's structure and ground state.", "The gap of a halide in r²SCAN+rVV10 is typically 25 to 35% too narrow, by our tests.", "With spin–orbit coupling a gap in r²SCAN+rVV10 is usually too narrow, so it needn't be nearer the real one than the gap without."], "values": {"mean_charges_e": {"Cs": 0.86, "K": 0.8, "Mg": 1.65, "I": -0.84}, "mean_basin_volumes_Å3": {"Cs": 45.0, "K": 20.4, "Mg": 7.0, "I": 62.4}}, "structure": {"cell": {"a": 8.516, "c": 10.792}, "sites": [["Cs", "1a", 0, 0, 0], ["Cs", "2d", "1/3", "2/3", 0.3972], ["K", "1b", 0, 0, 0.5], ["Mg", "2d", "1/3", "2/3", 0.8121], ["I", "2d", "1/3", "2/3", 0.0577], ["I", "6i", 0.1674, 0.8326, 0.7024]], "relaxed_in": "r²SCAN+rVV10", "starting_structure": "a calculated one from the Alexandria database"}, "ground_state": {"method": "r²SCAN+rVV10", "program": "our DFT code", "energy_above_hull_meV_per_atom": 61, "magnetic_order": "none"}, "run_times": {"this_property": ["Our DFT code, r²SCAN+rVV10 single point with Bader charges (14 atoms, 72 k-points): 92 s on 4 vCPUs (Intel Xeon)."]}}